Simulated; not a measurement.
{"formula": "Sc6CrBi2", "space_group": "P-62m", "property": "magnetic ground state among collinear orders", "method": {"name": "r²SCAN", "program": "dft", "known_error": "On metals of V to Ni other than oxides and halides in our tests, it told rightly whether a magnet has a net moment or is an antiferromagnet in 82 of 96, made strong magnets' net moments 14% too large on average, and gave moments to 13 of 22 that have no magnetic order. Its competing phases and elements may have used any of our builds. Put on one zero, their energies agreed within 0.13 meV per atom in nine of ten, but about one magnetic run in fifty ended in another state."}, "notes": ["The moments are spins alone, and a site's is that within a sphere whose radius is about 0.4 of its atom's shortest bond.", "A label such as Sc1 counts that element's sites, in the structure's order.", "The values with spin–orbit coupling rest on a further run, with no atom moved and the spins started along c. All the others leave it out.", "The polarisation is averaged over about 0.1 eV.", "Moments that are too large can reverse the polarisation's sign, as they do in iron.", "In our tests r²SCAN made most magnetic metals' net moments too large, a few by over half. A weak moment can be several times too large, and even a large one may not be real."], "caution": "Some of these results are doubtful; see the notes after them.", "structure": {"cell": {"a": 7.724, "c": 4.158}, "sites": [["Sc", "3f", 0.3955, 0, 0], ["Sc", "3g", 0.7656, 0, 0.5], ["Cr", "1a", 0, 0, 0], ["Bi", "2d", "1/3", "2/3", 0.5]], "relaxed_in": "r²SCAN", "starting_structure": "a calculated one from the Alexandria database"}, "values": {"magnetic_order": "ferrimagnetic", "kind_of_order_is_decided_in_this_method": true, "net_moment_μB_per_formula_unit": 0.91, "magnetisation_T": 0.049, "site_moments_μB": {"Sc1": 0.45, "Sc2": 0.36, "Cr": -3.12}, "spin_polarisation_at_fermi_level_percent": 34, "with_spin_orbit": {"sizes_of_spin_moments_μB": {"Sc": 0.4, "Cr": 3.13}, "net_spin_moment_μB_per_formula_unit": 0.87}, "without_it_on_the_same_k_points": {"sizes_of_spin_moments_μB": {"Sc": 0.4, "Cr": 3.13}, "net_spin_moment_μB_per_formula_unit": 0.85}, "list_of_orders": [{"order": "parallel spins on Cr", "energy_meV_per_magnetic_atom": 0}, {"order": "spins opposed in none of the Cr–Cr pairs at 4.16 Å and 1/3 at 7.72 Å", "energy_meV_per_magnetic_atom": 49}, {"order": "spins opposed in none of the Cr–Cr pairs at 4.16 Å and 2/3 at 7.72 Å", "energy_meV_per_magnetic_atom": 97}, {"order": "spins opposed in all of the Cr–Cr pairs at 4.16 Å and none at 7.72 Å", "energy_meV_per_magnetic_atom": 109}]}, "ground_state": {"method": "r²SCAN", "program": "dft", "energy_above_hull_meV_per_atom": 0}, "notes_on_the_results": {"notes": ["By their coarse meshes of k-points, the list's energies can be several meV off.", "The largest moments, on Cr, are outweighed by an opposed spin that is spread over the other atoms and between them.", "This is the lowest state found from six collinear starts. The list's distances and energies, per Cr, are from rougher runs with fewer k-points, on the structure relaxed from parallel spins. With the two compared states relaxed and with the full k-points, the best other state of short period whose large spins aren't parallel (spins opposed in none of the pairs at 4.16 Å and 2/3 at 7.72 Å) lies 91 meV per Cr higher. An order that turns over less often, as with two layers up and two down, or unevenly, as with one spin in four, lies closer to parallel spins, at +46 meV per Cr with the full k-points, but isn't counted as the best other state. The list leaves out further states, from +181 up."]}}